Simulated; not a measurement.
{"material": "amorphous Sb₃₆Ge₂₂S₄₂", "nominal_atomic_percent": {"Ge": 22.0, "S": 42.0, "Sb": 36.0}, "how_its_cells_were_made": "A learned potential (a NEP) cooled 6 melts of about 100 atoms (starting temperature 1200 K) at 0.7 K/ps, under 0.3 GPa, and another, PET-MAD, annealed them. VASP, in r²SCAN+rVV10 without spin, then relaxed each glass's atoms and volume at 0 K. The melts were cooled under a load, which was chosen to bring six trial glasses near their measured densities. So fast a quench leaves more disorder than a real glass has, and the composition may really crystallise or unmix.", "cell": "Number 1 of 6. One cell's values scatter about the glass's.", "atoms_in_the_cell": {"Ge": 22, "S": 42, "Sb": 36}, "structure": {"method": "A learned potential's quench, last relaxed in r²SCAN+rVV10 by our DFT code.", "cubic_cell_side_angstrom": 14.039, "positions_angstrom": {"Ge": [[4.99, 9.97, 4.05], [11.43, 8.92, 12.58], [8.84, 1.68, 8.67], [10.75, 4.18, 7.15], [8.19, 1.5, 11.06], [0.86, 10.2, 12.15], [13.98, 13.4, 10.13], [11.69, 6.52, 6.99], [8.23, 7.53, 13.04], [13.77, 5.95, 10.42], [7.57, 9.8, 1.52], [9.03, 4.98, 3.97], [0.74, 4.18, 2.63], [0.32, 1.7, 2.49], [9.98, 10.3, 1.66], [7.88, 2.59, 0.03], [13.25, 2.56, 9.62], [5.32, 6.9, 11.33], [6.77, 7.21, 4.28], [6.87, 6.61, 8.38], [11.68, 13.48, 2.03], [5.99, 10.03, 12.36]], "S": [[10.43, 7.02, 13.24], [6.76, 1.78, 7.73], [3.63, 11.27, 2.82], [7.3, 5.88, 11.81], [6.75, 4.92, 4.15], [10.83, 10.78, 13.65], [4.77, 8.23, 12.99], [9.41, 3.87, 8.89], [12.7, 4.04, 11.18], [13.36, 12.06, 1.55], [13.59, 8.62, 13.24], [12.24, 0.72, 10.46], [8.76, 8.04, 8.76], [8.31, 11.97, 9.8], [7.42, 7.56, 1.1], [9.91, 12.27, 2.72], [2.7, 12.08, 6.28], [1.98, 0.06, 10.52], [2.05, 0.83, 3.64], [0.92, 5.08, 8.62], [13.75, 12.94, 7.97], [4.75, 7.91, 3.25], [8.1, 9.42, 11.91], [7.15, 10.51, 3.62], [12.47, 2.68, 7.49], [5.48, 8.14, 9.54], [1.64, 2.72, 13.29], [9.23, 3.05, 12.31], [2.21, 11.22, 13.58], [9.06, 3.76, 1.7], [11.55, 9.15, 10.37], [6.14, 11.07, 0.33], [9.68, 3.23, 5.4], [0.76, 5.39, 0.73], [8.47, 13.26, 5.79], [13.38, 11.73, 11.52], [12.97, 5.34, 3.58], [1.81, 8.89, 10.6], [5.07, 13.87, 5.16], [3.64, 5.41, 11.24], [8.14, 0.48, 0.63], [5.72, 7.47, 6.45]], "Sb": [[5.57, 2.11, 10.92], [3.09, 9.49, 1.18], [0.41, 11.47, 3.67], [1.86, 1.96, 6.79], [1.75, 6.84, 12.12], [11.44, 3.09, 1.4], [3.96, 14.01, 7.33], [7.12, 1.23, 5.35], [1.84, 7.68, 5.86], [4.67, 11.47, 10.5], [1.87, 2.48, 9.64], [11.26, 8.68, 3.49], [5.46, 13.58, 12.25], [0.97, 8.73, 2.97], [11.21, 6.76, 9.71], [4.45, 9.78, 6.68], [3.18, 6.17, 7.99], [10.45, 11.71, 8.67], [9.55, 7.52, 5.48], [6.33, 11.8, 8.09], [3.56, 1.48, 0.2], [1.41, 11.17, 8.17], [10.41, 0.1, 7.01], [4.02, 2.18, 2.96], [12.16, 10.76, 5.24], [3.85, 3.96, 6.22], [8.34, 13.26, 12.44], [12.05, 1.42, 3.78], [14.01, 5.4, 6.0], [8.7, 9.88, 7.14], [5.44, 3.54, 13.44], [0.39, 0.63, 0.02], [13.12, 7.04, 1.61], [13.72, 9.16, 7.13], [3.14, 4.84, 3.55], [11.45, 0.74, 13.78]]}}, "density": {"method": "The volume that VASP's r²SCAN+rVV10 gave after the learned potential's quench.", "known_error": "It was about 4% under the measured density in 32 chalcogenide glasses and films.", "g_per_cm3": 4.4}, "thermal_conductivity": {"method": "Calculated by the harmonic theory of Allen and Feldman, in r²SCAN+rVV10 without spin, by our plane-wave PAW DFT code. That relaxed the cell's atoms again at its volume, to 0.003 eV/Å, and found its force constants by perturbation theory, at 300 eV and Γ. They were interpolated to 4×4×4 wavevectors, with the long-ranged forces of the Born charges. A mode's diffusivity sums its couplings to the others by the heat flux, and we gave that sum's delta function a Gaussian's standard deviation of 0.48 meV, which is four spacings of the lower half of the modes. The modes have Bose–Einstein statistics, and the structure is frozen at every temperature. Anharmonicity, the long free paths of sound waves, any electrons' heat and a film's interfaces are left out.", "known_error": "It usually reads low, and it failed its check on changes. For about 35 chalcogenide glasses and films at room temperature, it gave a median of about 0.75 of the measured value, and 0.6 to 1.15 for eight in ten. Most bulk selenides read about 0.7, as did Ge₂Sb₂Te₅, the best-measured film, while one laboratory's films and two Te-rich glasses mostly read high. It followed the changes among bulk Ge–Ga–Se glasses, but among like tellurides it did worse than assuming none. Other temperatures are unchecked, and many such glasses soften or crystallise below 600 K.", "at_300_k_w_per_m_k": 0.181, "along_x_y_and_z_at_300_k_w_per_m_k": [0.189, 0.169, 0.183], "by_temperature_w_per_m_k": {"100 K": 0.155, "150 K": 0.169, "200 K": 0.175, "250 K": 0.179, "300 K": 0.181, "400 K": 0.183, "500 K": 0.184, "600 K": 0.184}}, "dielectric_response": {"method": "Perturbation theory in r²SCAN+rVV10 by our DFT code, on one shifted k-point, with the ions' part from the harmonic modes at Γ. One soft mode can dominate that part in a cell.", "known_error": "These weren't checked against measurements, and defect levels in a quenched cell's gap can inflate them. In 99 chalcogenide cells the electronic constant was a median 6% above that of a method in VASP, and the static one 9%. In this cell, the program warned that the k-points may be too few for this response.", "electronic_dielectric_constant": 12.1, "static_dielectric_constant": 20.3, "mean_born_charges_e": {"Ge": 2.25, "S": -2.14, "Sb": 1.12}}, "run_times": ["r²SCAN+rVV10 relaxation, perturbation theory with a field and Allen–Feldman sums in our DFT code (100 atoms): 822 s on 16 vCPUs (AMD EPYC)."]}